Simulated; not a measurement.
{"formula": "BaIn2O4", "space_group": "P2_1/m", "property": "Seebeck coefficient against doping and temperature", "of": {"carriers": "holes"}, "method": {"name": "Boltzmann equation at a constant relaxation time, on HSE06's bands with spin–orbit coupling, as our own script fitted them to its levels and r²SCAN's", "program": "The DFT code and BoltzTraP2 26.3.1", "known_error": "In our only tests with gaps over 1 eV in r²SCAN, on three oxides and TiCoSb, whose gaps reach 2.2 eV, it fell short of all 14 measured coefficients, typically by a third."}, "notes": ["BoltzTraP2 interpolated the bands from 303 k-points that symmetry leaves distinct, and misses further points near the edges by about 2 meV.", "Each mass is that of one parabolic band with as many holes and the same conductivity or Seebeck coefficient.", "The values without an axis are for grains of all orientations side by side. In so low a symmetry the axes are the conductivity's principal ones, which are found anew at each doping and temperature.", "While one sign of carrier conducts, the coefficient depends on how the relaxation time changes with energy, and not on its length. The second set of values has scattering in proportion to the density of states, which in doped crystals missed measurements by more, nearly always falling short, and sometimes had the wrong sign.", "Doping only moves the Fermi level in the static crystal's bands, which is crude at 10²¹ per cm³. Phonon drag and polarons are left out, and whether the crystal can be so doped or so heated isn't calculated.", "The remaining notes are on the crystal's structure and ground state.", "The gap in r²SCAN is typically 20 to 30% too narrow, by our tests."], "caution": "Some of these results are doubtful; see the notes after them.", "structure": {"cell": {"a": 6.379, "b": 4.352, "c": 8.09, "beta": 101.19}, "sites": [["Ba", "2e", 0.2315, 0.25, 0.4267], ["In", "2e", 0.3457, 0.25, 0.8684], ["In", "2e", 0.8442, 0.25, 0.8883], ["O", "2e", 0.0396, 0.25, 0.6946], ["O", "2e", 0.1454, 0.25, 0.0702], ["O", "2e", 0.5593, 0.25, 0.6895], ["O", "2e", 0.6376, 0.25, 0.0693]], "relaxed_in": "r²SCAN", "starting_structure": "a calculated one from the Open Quantum Materials Database"}, "values": {"net_doping_per_cm3": [1e+18, 1e+19, 1e+20, 1e+21], "seebeck_coefficient_microvolt_per_K": {"300 K": [733, 535, 339, 159], "600 K": [827, 629, 431, 238], "900 K": [872, 674, 476, 280]}, "seebeck_coefficient_with_scattering_by_density_of_states_microvolt_per_K": {"300 K": [632, 435, 243, 84], "600 K": [755, 557, 360, 174], "900 K": [821, 622, 424, 232]}, "seebeck_coefficient_by_axis_microvolt_per_K": {"best conducting": {"300 K": [732, 534, 336, 147], "600 K": [809, 610, 412, 217], "900 K": [850, 651, 453, 256]}, "second": {"300 K": [748, 551, 359, 203], "600 K": [867, 669, 471, 278], "900 K": [907, 709, 510, 313]}, "third": {"300 K": [705, 507, 314, 151], "600 K": [839, 641, 444, 256], "900 K": [901, 702, 504, 310]}}, "conductivity_over_relaxation_time_1e18_per_ohm_m_s": {"300 K": [0.011, 0.11, 1.1, 9.8], "600 K": [0.0074, 0.074, 0.73, 6.8], "900 K": [0.0056, 0.056, 0.56, 5.3]}, "conductivity_over_relaxation_time_by_axis_1e18_per_ohm_m_s": {"best conducting": {"300 K": [0.024, 0.24, 2.4, 21], "600 K": [0.014, 0.14, 1.4, 13], "900 K": [0.0099, 0.099, 0.98, 9.2]}, "second": {"300 K": [0.007, 0.07, 0.68, 6.1], "600 K": [0.0059, 0.059, 0.59, 5.8], "900 K": [0.0053, 0.053, 0.53, 5.3]}, "third": {"300 K": [0.003, 0.03, 0.29, 2.2], "600 K": [0.0018, 0.018, 0.18, 1.7], "900 K": [0.0015, 0.015, 0.15, 1.5]}}, "fermi_level_below_the_valence_band_top_eV": {"300 K": [-0.15, -0.09, -0.03, 0.04], "600 K": [-0.38, -0.26, -0.14, -0.01], "900 K": [-0.62, -0.45, -0.27, -0.08]}, "conductivity_mass_in_electron_masses": {"300 K": [2.5, 2.5, 2.5, 2.9], "600 K": [3.8, 3.8, 3.8, 4.1], "900 K": [5.0, 5.1, 5.1, 5.3]}, "seebeck_mass_in_electron_masses": {"300 K": [6.4, 6.4, 6.4, 6.7], "600 K": [6.6, 6.6, 6.6, 6.6], "900 K": [6.3, 6.3, 6.3, 6.2]}, "highest_power_factor_over_relaxation_time_1e10_W_per_m_K2_s": {"300 K": 25, "600 K": 38, "900 K": 42}, "doping_at_that_power_factor_per_cm3": {"300 K": 9e+20, "600 K": 1e+21, "900 K": 1e+21}, "seebeck_coefficient_at_that_power_factor_microvolt_per_K": {"300 K": 164, "600 K": 238, "900 K": 280}, "gap_of_these_bands_eV": 3.7}, "ground_state": {"method": "r²SCAN", "program": "dft", "energy_above_hull_meV_per_atom": 0, "magnetic_order": "none"}, "notes_on_the_results": {"notes": ["The bands are r²SCAN's, corrected by a fit to HSE06's own levels at 38 k-points. Near the edges the fit misses a point that is left out of it by about 6 meV, on average.", "The bands have a gap of 3.70 eV, against a gap of 2.80 eV in r²SCAN with spin–orbit coupling.", "Within 0.3 eV of their top, the valence bands have maxima at the zone-boundary point k = (0, 0.5, 0) (one valley, shared by 2 bands), at the zone-boundary point k = (0, 0, 0.5) (one valley, 0.03 eV lower), at Γ (one valley, 0.12 eV lower), at a point near k = (0.13, 0.4, 0.17) (2 valleys, 0.14 eV lower) and further off at other points. Here k is in the reciprocal axes of the conventional cell. Valleys with a barrier of under 15 meV between them count as one.", "The highest power factor is sought among the dopings of 10¹⁷ to 10²¹ per cm³ that give the coefficient the carriers' own sign, and leave the Fermi level within 0.5 eV of the gap. At 600 and 900 K it is still rising at one of those limits."]}, "run_times": {"this_property": ["r²SCAN+SOC single point with band energies, 7 runs (14 atoms, 48 k-points): from 12 s (bands at 8 k-points) to 27 s (bands at 78 k-points) on 16 vCPUs (AMD EPYC), summing to 2.5 min.", "Gaussian-process model of a hybrid's correction to the bands, 3 runs: 2 to 4 s each on 4 vCPUs (AMD EPYC), summing to 8 s.", "HSE06+SOC single point with band energies, 2 runs (14 atoms, 18 k-points, light settings): 84 s (bands at 12 k-points) and 1.7 min (bands at 18 k-points) on 16 vCPUs (AMD EPYC).", "BoltzTraP2, band interpolation and Boltzmann transport (14 atoms, 13 bands, 303 irreducible k-points): 7 s on 4 vCPUs (AMD EPYC).", "BoltzTraP2, band interpolation and search for valleys (14 atoms, 13 bands, 303 irreducible k-points): 4 s on 4 vCPUs (AMD EPYC).", "Together these used 90 vCPU-minutes."]}}